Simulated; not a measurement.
{"fragment": "CH3CHOH", "formula": "C2H5O", "covered_by": "Me-amd*, 4 in the cell, or 2.5 a nm²", "abbreviations": {"Me-amd": "N,N'-dimethylacetamidinate, C4H9N2"}, "face": "Rh(111)", "about": "Part of a network of reactions for the thermal atomic layer deposition of Rh on itself. The slab was cut from the crystal at rev-vdW-DF2's lattice (a = 3.811 Å), and is 6.6 Å thick, with its lowest 50% of atoms held. In rev-vdW-DF2's tests of this slab with Cl, CO and an adatom, a finer k-mesh than the energies' moved an energy of adsorption by up to 0.01 eV (0.6%), a wider cell (where the site was the same) by 0.04 eV (2.1%), and more held layers by 0.06 eV (3.0%), where the percentages are of those energies' mean size. The clean slab has no moment in rev-vdW-DF2, but r²SCAN+rVV10 has a magnetic state that is 3 meV an atom lower, which isn't used.", "method": "Plane-wave PAW DFT in our DFT code. rev-vdW-DF2 made the structures and vibrations, from starts that learned potentials proposed, and r²SCAN+rVV10, optB88-vdW and RPBE are single points on those structures. optB88-vdW is close kin to rev-vdW-DF2, so their agreement shows little. RPBE has no dispersion, so it binds large fragments too weakly, to the slab and to each other. A star marks what is adsorbed. Energies are electronic, with no zero-point energy unless they say so. PET-MAD ran with D3 dispersion. The slab is Rh100, with its lowest 50 atoms held, in a cell of 1.57 nm² by 25 Å, with a dipole correction. Its k-mesh is 2×2 shifted for structures and 3×3 for energies, which are extrapolated from a Gaussian smearing of 0.2 eV. Each energy had a search for lower electronic states. rev-vdW-DF2's also tested for a magnet, and the other methods have spin only where it found one. In a bond or a structure the slab's atoms are marked (s) and the layer's (l), and z is from the slab's highest atom under the layer alone. Atoms count as bonded within 1.22 times the sum of their covalent radii plus 0.1 Å, and hollows of different stacking aren't told apart. Wavenumbers are with the slab held still, so by the reduced mass the stretch of a bond to one of its atoms is too low, by up to about half where that atom is much the lighter. The layer is held still too, so the stretch of a heavy atom's bond to one of its light atoms can be several times too low. The layer's copies are spectators, and whatever the equation names is added to them. Every structure has that same count, which stay whole on the slab but are arranged anew, and its energy is taken against the layer alone, as its own search arranged it, which needn't be the lowest way. What is added can squeeze the spectators into the rest of a small cell, which can cost more than on a wide face at this coverage. Only a metal atom that is added, bare or in a complex, may bond to spectators, and not if one of its ligands is their like. Any other bond to one counts as another species, and so as another step. Whether such a layer would form, or last at a process's temperature, isn't tested here.", "the_layer_alone_in_rev-vdW-DF2": {"copies_by_their_bonds": {"N to 1 Rh (×2)": 4}}, "known_errors": ["Against 9 binding energies of H, O and small molecules on Ru, Rh and Ir, derived from measurements, the mean absolute error was 0.33 eV (29% of the mean size) in rev-vdW-DF2, 0.49 (43%) in r²SCAN+rVV10, 0.33 (29%) in optB88-vdW and 0.29 (25%) in RPBE. In rev-vdW-DF2, all of them were too strong. RPBE's error is mostly that of NH₃ and two alkanes, which it binds too weakly or not at all. In rev-vdW-DF2, 7 differences between them of over 0.2 eV (0.61 on average) were 25% off, and 100% had the right sign. So rev-vdW-DF2 missed our pass mark (0.2 eV and 25%, with differences under 50% off and 85% right in sign). Trends between faces are barely tested. No measured case had a halogen, a precursor or a large ligand, or was on Mo or a compound.", "That check is of clean faces. Among spectators only two values were checked, water's binding among O on Ru and CO's barrier to burning among O on Rh (with 0.44 of a layer, against the measured 0.5), and the mean absolute error was 0.18 eV (20% of the mean size) in rev-vdW-DF2, 0.33 (37%) in r²SCAN+rVV10, 0.18 (21%) in optB88-vdW and 0.27 (30%) in RPBE. These are too few for a pass.", "A lower arrangement may exist. A fragment that is no step's reactant has seldom had such a start.", "Of 161 random states and tops on covered faces, a search twice as long from another seed found one lower by over 0.1 eV for 29 (18%), by 1.12 eV at most, and only a higher one for 25. It found one for 1 of the 2 that had none.", "In 14 random cases with no spin in the narrower cells, VASP's r²SCAN+rVV10 gave the saddles' heights over their two ends within 0.008 eV of this program's on average (1.0% of their mean size), and 0.04 eV at worst."], "search": "The learned potential PET-MAD relaxed 73 starts, and then 32 changes to the lowest. Some were set aside, as it broke up (2 starts). Another learned potential relaxed the lowest again. DFT relaxed 4 of the proposed structures.", "reaction": "2 CH4(g) + H2O(g) → CH3CHOH* + 2.5 H2(g)", "its_energy_eV": {"covered": {"rev-vdW-DF2": 1.34, "r²SCAN+rVV10": 1.33, "optB88-vdW": 1.22, "RPBE": 3.03, "range": "1.81 eV, 105% of their mean size (0.12 eV without RPBE)", "signs": "agree"}, "clean": {"rev-vdW-DF2": 1.3, "r²SCAN+rVV10": 1.3, "optB88-vdW": 1.25, "RPBE": 2.47}}, "rise_from_the_clean_face_eV": {"rev-vdW-DF2": 0.04, "r²SCAN+rVV10": 0.03, "optB88-vdW": -0.03, "RPBE": 0.56, "range": "0.59 eV, 358% of their mean size (0.07 eV without RPBE)", "signs": "too near zero to tell"}, "in_rev-vdW-DF2": {"bonded": "C to 1 Rh; O to 1 Rh", "bonded_on_the_clean_face": "C to 1 Rh; O to 1 Rh", "bonds_to_the_slab_Å": {"C5–Rh(s)": [2.08], "O7–Rh(s)": [2.25]}, "own_bonds_Å": {"C1–H2": 1.1, "C1–H3": 1.11, "C1–H4": 1.11, "C1–C5": 1.51, "C5–H6": 1.1, "C5–O7": 1.46, "O7–H8": 0.99}, "bader_charge_e": -0.13, "bader_charges_e": {"C1": 0.02, "H2": 0.01, "H3": -0.03, "H4": 0.01, "C5": 0.31, "H6": 0.02, "O7": -1.03, "H8": 0.57}, "work_function_eV": {"the_layer_alone": 3.09, "with_it": 3.05}, "wavenumbers_cm-1": "97 143 154 220 255 283 437 487 692 792 889 988 1016 1070 1182 1302 1333 1399 1406 2853 2909 2957 3036 3303", "to_the_nearest_spectators_Å": ["H8–N(l) 2.03", "H4–H(l) 2.30", "H2–H(l) 2.41"], "structure_Å": "C1 0.00 0.00 2.80; H2 0.44 -1.01 2.77; H3 -0.09 0.32 3.86; H4 -1.02 -0.06 2.37; C5 0.86 0.97 2.02; H6 1.87 1.08 2.45; O7 0.19 2.26 2.07; H8 0.85 3.00 2.11; Rh(s) 1.20 0.43 0.03; Rh(s) -0.13 2.68 -0.11; N(l) 1.12 5.01 2.05; H(l) -2.76 1.08 3.33; H(l) -1.24 -2.66 3.26"}, "notes": ["Some of the clean face's values are from a cell of another width."], "run_times": ["a search for a fragment's layers with the learned potential PET-MAD (220 atoms): 6,507 s on 16 vCPUs (AMD EPYC).", "anneals by molecular dynamics, and relaxations with a learned potential, and not DFT (160 atoms): 91 s on one shared H100.", "relaxations with a learned potential, and not DFT, 2 runs (160 to 168 atoms): 2 s each on one shared H100.", "rev-vdW-DF2 relaxation of a slab in our DFT code, 8 runs (160 to 168 atoms): 304 to 1,985 s each on 16 vCPUs (AMD EPYC, Intel Xeon).", "rev-vdW-DF2 single point on a slab in our DFT code, with a search for lower electronic states, 3 runs (160 to 168 atoms): 145 to 2,106 s each on 16 vCPUs (AMD EPYC, Intel Xeon).", "a search for a fragment's poses with the learned potential PET-MAD (108 atoms): 732 s on 16 vCPUs (AMD EPYC).", "a search for a fragment's poses among spectators with the learned potential PET-MAD (168 atoms): 885 s on 16 vCPUs (AMD EPYC).", "r²SCAN+rVV10 single point on a slab in our DFT code, with a search for lower electronic states, 2 runs (160 to 168 atoms): 426 to 570 s each on 16 vCPUs (AMD EPYC, Intel Xeon).", "optB88-vdW single point on a slab in our DFT code, with a search for lower electronic states, 2 runs (160 to 168 atoms): 123 to 138 s each on 16 vCPUs (AMD EPYC).", "RPBE single point on a slab in our DFT code, with a search for lower electronic states, 2 runs (160 to 168 atoms): 101 to 175 s each on 16 vCPUs (AMD EPYC).", "rev-vdW-DF2 force constants of an adsorbate by finite differences in our DFT code, 2 runs (168 atoms): 953 to 1,827 s each on 16 vCPUs (AMD EPYC, Intel Xeon)."]}